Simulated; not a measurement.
{"formula": "MgHfTa", "space_group": "Cmme", "property": "orbital make-up of the electronic states", "method": {"name": "r²SCAN, with Löwdin's projections of the states", "program": "our DFT code", "known_error": "In our tests on 61 crystals, our DFT code and VASP agreed within 0.05 eV on a centre and 1 point on a share nine times in ten, but another choice of orbitals often changes a share by 10 to 60% of itself, and typically moves a centre by 0.1 eV, or by 0.3 for an early metal's d and 0.7 for a metal's p."}, "notes": ["Our DFT code projects the states on free atoms' orbitals, made orthogonal by Löwdin's method, and our own script averages over energy, so counts and shares are approximate.", "A shell's centre is the mean energy of the middle 80% of its filled states, over all its element's atoms, and its marks are the means around their 10% and 90% points. Its count includes its share of the bonds, so a formally empty shell has one too.", "Energies are from the Fermi level, and states are counted down to −17 eV. A shell may have gaps between its marks, so its centre is a mean and needn't be a level. Weight in a distant band can pull a mark far out, and the centre too.", "Densities of states are of both spins, and are converged to about 5%, except beside narrow peaks and in dips. Those at the Fermi level are averaged over about 0.1 eV, so beside a steep edge they take in its tail.", "The rest of the states lies in shells that aren't named, such as most elements' outer s, or in no orbital, as between the atoms. Most metals' empty p shells aren't projected on, so their neighbours' counts and shares take in part of that weight.", "These states are calculated without spin–orbit coupling, which would split Hf 5d and Ta 5d."], "values": {"filled_shells": {"Hf 5d": {"electrons_per_atom": 3.3, "centre_eV": -1.57, "lower_mark_eV": -3.5, "upper_mark_eV": -0.3}, "Ta 5d": {"electrons_per_atom": 4.0, "centre_eV": -1.68, "lower_mark_eV": -3.6, "upper_mark_eV": -0.3}}, "states_at_the_fermi_level_per_eV_per_atom": 0.89, "mean_states_per_eV_per_atom_in_ranges_from_the_fermi_level": {"−1.5 to 0 eV": 1.04, "−0.3 to 0 eV": 0.98, "0 to 0.3 eV": 0.91, "0 to 1.5 eV": 0.67}, "shares_at_the_fermi_level_percent": {"Hf 5d": 41, "Ta 5d": 37, "the rest": 22}, "states_at_the_fermi_level_per_eV_per_atom_of_its_element": {"Hf 5d": 1.09, "Ta 5d": 0.99}}, "structure": {"cell": {"a": 3.49, "b": 4.836, "c": 14.598}, "sites": [["Mg", "4g", 0, 0.25, 0.0877], ["Hf", "4g", 0, 0.25, 0.7324], ["Ta", "4g", 0, 0.25, 0.4253]], "relaxed_in": "r²SCAN", "starting_structure": "a calculated one from the Alexandria database"}, "ground_state": {"method": "r²SCAN", "program": "our DFT code", "energy_above_hull_meV_per_atom": 93, "magnetic_order": "none"}, "notes_on_the_results": {"notes": ["Within 1.5 eV of the Fermi level the density of states, per eV and atom and averaged over about 0.1 eV, is highest (1.21) at −0.90 eV. It stays above half of that from −1.88 to +0.97 eV, which reaches beyond those 1.5 eV. Within 1.5 eV of the Fermi level it is lowest (0.32) at +1.25 eV."]}, "run_times": {"this_property": ["Our DFT code, r²SCAN single point with density of states (6 atoms, 507 k-points, 2,645-point k-mesh for the density of states): 47 s on 16 vCPUs (Intel Xeon)."]}}